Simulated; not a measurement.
{"material": "amorphous B₆₈H₁₂C₁₁N₉ at 2.025 g/cm³", "family": "covalent amorphous films", "design": {"base": "B", "second": "N", "second_percent": 9, "third": "H", "third_percent": 12, "fourth": "C", "fourth_percent": 11, "packing": 78}, "nominal_atomic_percent": {"B": 68.0, "C": 11.0, "H": 12.0, "N": 9.0}, "method": "One cell of this glass, which learned potentials quenched from the melt and DFT then relaxed. One cell's values scatter about the glass's. Springs hindered gas molecules from forming while it was hot, and where there is Si they also hinder any O from bonding to C or H. The density is an input. So fast a quench leaves far more dangling bonds than a real film has, and the composition may really crystallise or unmix. VASP then calculated the cells in r²SCAN+rVV10 at one k-point, without spin. A cell counts as relaxed if no force is over 0.15 eV/Å. A learned potential proposes how the ions follow a strain or a field, and directions in which it slides are pinned. That can leave one cell's modulus a fifth too high. The moduli are Voigt's averages, an upper bound. Neighbours are counted within 0.4 Å of the sum of their covalent radii but not across four-membered rings, and their means are over the atoms other than hydrogen. The mean bond length averages each kind of bond's median, and leaves out bonds to hydrogen. The formation energy is from the elements' crystals and molecules, whose runs had their own cutoff and k-meshes, with no correction. The electrons' responses are plain r²SCAN's. The spectrum is of independent electrons on a finer mesh, with the empty bands raised by HSE06's shift. The index is at 633 nm, from ε∞ in a finite field, with that spectrum's dispersion. A defect's absorption can pull a cell's index below √ε∞.", "check_against_measurements": {"summary": "Against measurements on deposited films, at their measured densities, this method's mean error, and its root-mean-square error in a change, were: Young's modulus 15% high and 31% (9 cases, and 4 with no value); index 31% high and 76% (10 cases, and 7 with no value); dielectric constant κ 4% low and 23% (13 cases, and 1 with no value). Over amorphous materials of all sorts, they were 1% high and 2% for 50 bond lengths, and 1% high and 13% for 53 coordination numbers. The index did no better than predicting no change. No formation energy or thermal conductivity was compared.", "properties": {"Young's modulus": {"bar": "missed, with an error in a change of 31%, against a bar of 22% and 143% for predicting no change", "least_change_taken_as_resolved": "37%"}, "dielectric constant κ": {"bar": "missed, with an error in a change of 23%, against a bar of 15% and 40% for predicting no change", "least_change_taken_as_resolved": "27%"}, "mean bond length": {"bar": "missed, with an error in a change of 2.7% among films, against a bar of 2% and 22% for predicting no change", "least_change_taken_as_resolved": "4%"}, "mean coordination number": {"bar": "missed, with an error in a change of 13% (15% among films), against a bar of 10% and 69% for predicting no change", "least_change_taken_as_resolved": "17%"}}, "failed": {"refractive index": "an error in a change of 76%, against a bar of 3.5% and 18% for predicting no change"}}, "atoms_in_the_cell": {"B": 75, "C": 12, "H": 13, "N": 10}, "density_g_per_cm3": 2.025, "youngs_modulus_gpa": 230.312, "mean_coordination": 4.804, "mean_bond_length_angstrom": 1.719, "formation_energy_ev_per_atom": 0.065, "pressure_gpa": -5.159, "static_dielectric_constant": 11.742, "refractive_index": 3.094, "bulk_modulus_gpa": 126.619, "shear_modulus_gpa": 96.216, "electronic_dielectric_constant": 9.575, "hse06_gap_between_levels_at_gamma_ev": 1.195, "failures": [], "structure_from_the_learned_potential": {"cubic_cell_side_angstrom": 9.686, "positions_angstrom": {"B": [[1.716, 3.078, 9.418], [7.353, 5.498, 7.135], [6.5, 3.427, 2.183], [4.528, 0.417, 4.341], [2.473, 7.533, 3.069], [1.486, 3.85, 1.221], [2.68, 7.907, 9.18], [7.311, 7.356, 6.985], [7.453, 2.946, 3.625], [3.852, 0.567, 9.005], [6.772, 6.596, 0.064], [7.003, 7.915, 8.683], [7.218, 1.008, 7.9], [5.573, 0.41, 6.766], [2.186, 2.842, 6.885], [5.446, 4.393, 4.83], [3.06, 3.524, 0.928], [4.406, 2.606, 0.501], [1.65, 0.514, 6.287], [1.661, 6.177, 2.463], [4.615, 6.575, 7.494], [6.206, 2.134, 6.721], [6.81, 5.662, 4.309], [4.073, 4.261, 5.817], [3.482, 3.567, 8.879], [7.019, 7.377, 4.023], [0.154, 5.969, 4.069], [9.456, 9.322, 7.604], [5.899, 7.11, 1.776], [3.328, 6.237, 2.466], [8.674, 7.917, 8.104], [5.731, 4.875, 3.12], [4.288, 0.317, 2.563], [6.978, 5.048, 8.827], [8.435, 8.233, 1.735], [6.467, 3.441, 9.085], [1.492, 1.91, 2.705], [8.855, 6.415, 7.126], [4.181, 6.959, 9.115], [2.742, 6.108, 9.562], [3.452, 5.553, 6.712], [9.099, 3.494, 2.018], [2.258, 5.267, 7.987], [3.385, 1.867, 2.029], [8.652, 5.026, 8.207], [9.358, 9.444, 2.601], [3.422, 7.334, 6.374], [9.463, 6.517, 8.827], [1.876, 9.097, 3.456], [6.6, 8.091, 5.545], [3.398, 1.748, 4.847], [8.085, 4.353, 4.584], [3.905, 5.3, 8.451], [9.568, 2.089, 7.32], [1.832, 6.389, 6.716], [8.324, 7.475, 0.149], [7.498, 4.815, 2.899], [2.442, 0.332, 1.626], [5.38, 7.716, 0.325], [0.341, 5.986, 5.9], [3.476, 8.703, 3.82], [2.039, 7.99, 7.48], [2.464, 5.197, 1.323], [6.887, 4.734, 5.756], [6.17, 9.386, 8.437], [2.831, 0.062, 5.078], [5.647, 3.097, 3.695], [4.476, 1.929, 3.412], [8.325, 5.662, 0.307], [3.836, 8.114, 7.85], [6.215, 6.432, 7.983], [4.548, 2.147, 7.18], [1.431, 6.724, 8.564], [4.449, 9.014, 1.181], [6.678, 3.092, 5.228]], "C": [[2.845, 2.444, 3.509], [9.627, 4.741, 4.964], [5.337, 9.152, 5.41], [4.89, 5.943, 2.25], [3.071, 9.275, 0.376], [1.106, 0.382, 2.525], [3.92, 8.45, 5.321], [4.049, 2.076, 8.683], [8.734, 5.095, 1.844], [4.705, 9.443, 7.951], [7.891, 2.539, 2.217], [0.02, 6.094, 2.539]], "H": [[2.799, 3.53, 3.584], [8.772, 0.176, 3.564], [5.382, 4.26, 0.785], [4.751, 5.494, 1.265], [0.64, 3.912, 4.869], [7.747, 8.262, 4.705], [9.632, 3.319, 8.947], [7.774, 1.542, 1.785], [0.228, 7.01, 4.818], [9.515, 7.151, 2.174], [1.385, 1.932, 9.343], [6.667, 8.844, 2.653], [8.18, 3.075, 8.218]], "N": [[1.147, 9.175, 7.123], [9.144, 3.446, 8.041], [3.502, 2.756, 6.108], [0.753, 3.073, 2.207], [2.075, 3.742, 8.083], [6.99, 7.869, 2.593], [5.754, 3.301, 0.763], [1.157, 1.901, 6.633], [6.767, 2.392, 8.193], [8.736, 0.926, 7.568]]}}, "structure_relaxed_by_dft": {"cubic_cell_side_angstrom": 9.686, "positions_angstrom": {"B": [[2.327, 2.979, 8.938], [7.217, 5.424, 7.239], [6.529, 3.389, 2.302], [4.573, 0.344, 4.317], [2.425, 7.563, 3.113], [1.644, 4.051, 1.454], [2.71, 7.891, 9.119], [7.127, 7.267, 7.097], [7.501, 2.941, 3.704], [3.97, 0.544, 9.04], [6.81, 6.574, 0.204], [6.975, 7.898, 8.755], [7.109, 0.973, 8.119], [5.561, 0.343, 6.832], [1.996, 2.891, 6.693], [5.428, 4.332, 4.832], [3.009, 4.065, 0.547], [4.362, 2.703, 0.729], [1.529, 0.529, 6.258], [1.63, 6.249, 2.493], [4.518, 6.609, 7.291], [6.123, 2.121, 6.796], [6.785, 5.638, 4.381], [3.994, 4.221, 5.693], [3.974, 3.649, 8.991], [7.005, 7.344, 4.026], [0.046, 6.0, 4.149], [9.376, 9.286, 7.62], [5.889, 7.136, 1.711], [3.309, 6.285, 2.508], [8.616, 7.877, 8.131], [5.768, 4.919, 3.123], [4.32, 0.228, 2.509], [6.943, 4.987, 8.945], [8.476, 8.19, 1.736], [6.444, 3.395, 9.187], [1.595, 1.899, 2.636], [8.736, 6.36, 7.151], [4.291, 6.94, 8.944], [2.856, 5.995, 9.373], [3.405, 5.566, 6.499], [9.209, 3.546, 2.057], [2.231, 5.226, 7.8], [3.539, 1.757, 1.975], [8.574, 4.948, 8.283], [9.401, 9.441, 2.542], [3.32, 7.355, 6.247], [9.466, 6.464, 8.815], [1.863, 9.112, 3.475], [6.502, 8.062, 5.654], [3.342, 1.736, 4.809], [8.08, 4.331, 4.657], [3.969, 5.219, 8.229], [9.428, 2.041, 7.336], [1.782, 6.418, 6.629], [8.346, 7.448, 0.17], [7.501, 4.808, 2.935], [2.476, 0.32, 1.523], [5.506, 7.812, 0.132], [0.24, 5.995, 5.936], [3.48, 8.739, 3.725], [1.994, 7.997, 7.439], [2.403, 5.436, 1.275], [6.822, 4.681, 5.82], [5.978, 9.393, 8.763], [2.778, 0.074, 4.993], [5.711, 2.98, 3.774], [4.532, 1.856, 3.416], [8.33, 5.636, 0.37], [3.779, 8.107, 7.743], [6.114, 6.379, 8.263], [4.44, 2.235, 7.142], [1.464, 6.684, 8.502], [4.675, 9.115, 1.011], [6.638, 3.034, 5.315]], "C": [[2.959, 2.421, 3.417], [9.592, 4.724, 4.986], [5.307, 9.079, 5.382], [4.882, 5.971, 2.246], [3.095, 9.23, 0.333], [1.144, 0.415, 2.473], [3.85, 8.478, 5.26], [3.866, 2.146, 8.652], [8.756, 5.1, 1.914], [4.586, 9.425, 7.844], [8.047, 2.562, 2.34], [9.671, 6.133, 2.634]], "H": [[2.96, 3.515, 3.454], [8.776, 0.208, 3.481], [5.538, 4.209, 0.953], [4.753, 5.482, 1.27], [0.67, 3.973, 4.768], [7.657, 8.169, 4.824], [0.305, 3.442, 8.716], [7.874, 1.6, 1.848], [0.088, 7.027, 4.906], [9.476, 7.229, 2.305], [1.604, 2.128, 9.389], [6.668, 8.865, 2.674], [8.399, 2.94, 8.793]], "N": [[1.087, 9.173, 7.106], [9.11, 3.374, 8.199], [3.397, 2.755, 6.016], [0.89, 3.11, 2.131], [1.842, 3.824, 7.756], [6.982, 7.885, 2.601], [5.818, 3.221, 0.944], [0.98, 1.88, 6.533], [6.661, 2.363, 8.281], [8.628, 0.878, 7.649]]}}, "run_times": ["melt and quenches on learned NEPs in LAMMPS, and an anneal on PET-MAD-S 1.6, 6 runs (106 to 110 atoms): 5,816 to 6,937 s each on 4 vCPUs (AMD EPYC).", "r²SCAN+rVV10 relaxation in VASP, 6 runs (106 to 110 atoms): 526 to 1,326 s each on 16 vCPUs (AMD EPYC, Intel Xeon).", "r²SCAN response to a field in VASP, 4 runs (106 to 110 atoms): 866 to 1,137 s each on 16 vCPUs (AMD EPYC).", "r²SCAN+rVV10 force constants in VASP, 4 runs (106 to 110 atoms): 509 to 651 s each on 16 vCPUs (AMD EPYC).", "r²SCAN+rVV10 elastic constants in VASP, 6 runs (106 to 110 atoms): 669 to 1,182 s each on 16 vCPUs (AMD EPYC, Intel Xeon).", "HSE06 levels in VASP, 4 runs (106 to 110 atoms): 73 to 122 s each on 16 vCPUs (AMD EPYC).", "r²SCAN optical spectrum in VASP, 4 runs (106 to 110 atoms): 195 to 362 s each on 16 vCPUs (AMD EPYC, Intel Xeon)."]}